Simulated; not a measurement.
{"material": "amorphous SiO₂/largely crystalline HfO₂ with an oxide layer of 50% Al and 50% Ca", "family": "dipole layers between amorphous silica and largely crystalline hafnia", "design": {"dopant": "Ca", "codopant": "Al", "share": 50}, "added_cations_1e14_per_cm2": {"Al": 3.63, "Ca": 3.63}, "method": "Learned potentials made this structure. NEP89 quenched the two films, and PET-MAD relaxed them, and then, with every mass set to 25 u, melted the middle of the stack at 5000 K, held it at 3200 K for 4.5 ps, cooled it to 1400 K in 9 ps and then to 100 K, and relaxed it. r²SCAN at 500 eV (PAW, Γ point, dipole correction) then relaxed it for up to 12 steps, towards 0.12 eV/Å. Atoms tagged 0 stayed where the potentials put them, and those tagged 2 moved as one body. The undoped stacks' and crystalline oxides' values were calculated beforehand in the DFT code, with the same PAW files. A threshold shift is the vacuum step of a blank, which is the same stack with a layer of HfO₂, less this stack's.", "check_against_measurements": "This method missed its check: for six elements, differences between mean shifts were 0.32 V off, where 0.25 was allowed and predicting no change gives 0.44. That supports a large change's direction, and not its size. The other quantities are unchecked. Measured with Al alone, in other stacks: +40 mV for each 10¹⁴/cm² (Suarez-Segovia et al., IEEE Electron Device Letters), and +0.12 V for 0.56 nm of its oxide (Zheng et al., IEEE Transactions on Electron Devices, 2022). No measured shift was compared for Ca.", "limits": "There is no silicon channel, gate metal or fixed charge, and the layer was put at the interface by hand. The potentials have no explicit long-range electrostatics. PET-MAD's energies favour large dipoles more than r²SCAN's do, so it probably exaggerates differences between layers. The slab's free faces can set its gap. The melt's height is fixed by an assumed volume for each oxide, which the added thickness mostly repeats.", "note": "This is one small glass. Its step scatters from glass to glass by 0.6 to 1.2 V, depending on the layer, so only the mean of many is a prediction. A state's shares are as the DFT code divides it among the atoms, and another division would give other shares.", "zero_of_the_shifts": "The blank only adds HfO₂ to HfO₂, which should shift nothing, yet its vacuum step lies 0.26 ± 0.05 V from that of the stack with no layer, for an unknown cause. So the zero of these shifts is unsure by about that much, and those from the blank were mostly more negative than the measured ones.", "threshold_shift_of_all_cells_V": {"mean": -0.407, "standard_error": 0.08, "cells": 128, "mean_from_the_stack_with_no_layer": -0.143}, "r2SCAN": {"vacuum_step_hafnia_less_silica_eV": -2.217, "slab_gap_eV": 3.711, "highest_filled_state_shares": {"O": 0.94, "Si": 0.05, "Hf": 0.0, "Al": 0.0, "Ca": 0.01}, "lowest_empty_state_shares": {"O": 0.4, "Si": 0.0, "Hf": 0.6, "Al": 0.0, "Ca": 0.0}, "threshold_shift_V": 0.311, "largest_force_left_eV_per_angstrom": 0.108, "dopants": {"Al": {"effective_coordination_number": 3.97, "oxygen_bond_angstrom": 1.765, "share_of_its_oxygens_on_Si": 0.33, "share_of_its_oxygens_on_Hf": 0.73}, "Ca": {"effective_coordination_number": 4.63, "oxygen_bond_angstrom": 2.344, "share_of_its_oxygens_on_Si": 0.4, "share_of_its_oxygens_on_Hf": 0.65}}, "Si_O_Si_bridges": 43, "oxygens_on_one_Si": 10, "O_O_bonds": 0}, "structure_from_the_learned_potentials": {"cell_angstrom": [10.5, 10.5, 29.0], "elements": "O O O O O Si O Si O O O O Si O Si O Si O Si O O O O Si O Si Si Si O Si O O O Si O Si Si O Si Si O O Si O O Si O Si O O O O O O O Si Si O O O O Si O O O O O O Si O O Si O Hf O O O O Hf Hf O O Hf O O Hf O O Hf O Hf O O O O O Hf O Hf O O O O O O O Hf O O O Hf Hf Hf O O Hf O Hf Hf O O O Hf Hf Hf O O O O O O Hf Hf Hf O O Hf O O O O O O Hf O Al Ca O Al O O O Al O O Ca O Ca Ca O Al O", "tags": "000101110101011001100000000101101110000000101101110011000101111110111101122221211211221121212222121122221221211221121212221111222112111211111212111111111111111111", "positions_angstrom": [[1.98, 3.914, 8.236], [7.871, 2.614, 8.354], [5.545, 5.747, 6.858], [4.437, 6.697, 9.37], [4.013, 0.08, 6.278], [0.381, 1.027, 12.012], [3.876, 4.708, 11.044], [9.512, 3.684, 13.191], [9.98, 6.447, 5.476], [5.804, 2.205, 15.047], [4.756, 4.007, 8.626], [3.016, 9.631, 10.757], [0.583, 4.335, 8.966], [5.416, 8.397, 10.964], [5.117, 6.075, 14.774], [0.914, 9.46, 9.216], [7.845, 2.907, 6.739], [10.34, 2.497, 12.479], [2.075, 10.456, 9.82], [8.814, 4.104, 6.218], [8.344, 1.584, 5.904], [6.611, 7.559, 8.535], [1.002, 4.284, 5.823], [5.262, 9.753, 6.894], [1.362, 9.98, 6.702], [8.335, 0.04, 6.426], [10.143, 5.045, 6.317], [8.079, 0.844, 11.735], [5.351, 8.254, 6.271], [3.769, 4.091, 12.535], [9.523, 0.141, 11.928], [2.798, 0.661, 8.53], [8.018, 4.059, 12.63], [7.68, 7.243, 13.481], [4.434, 7.511, 14.959], [9.176, 7.733, 6.115], [5.084, 4.227, 7.056], [10.095, 8.07, 7.412], [2.203, 3.553, 6.648], [0.196, 9.522, 7.767], [6.27, 3.27, 6.488], [4.989, 9.603, 8.481], [6.104, 9.449, 11.996], [9.394, 0.018, 7.681], [8.248, 2.078, 10.745], [4.847, 5.163, 9.843], [2.123, 1.965, 6.343], [1.239, 5.323, 12.008], [6.913, 8.634, 13.149], [6.258, 5.16, 10.688], [6.756, 10.362, 6.765], [8.835, 9.25, 5.497], [4.29, 5.036, 13.803], [8.073, 6.569, 12.034], [10.26, 2.956, 9.139], [2.582, 0.539, 6.93], [6.294, 7.138, 6.988], [1.698, 6.772, 12.537], [7.734, 7.048, 6.307], [2.156, 4.115, 12.668], [8.626, 4.587, 10.162], [7.71, 5.125, 11.388], [7.37, 1.371, 13.085], [10.367, 5.056, 12.954], [1.248, 1.115, 10.674], [10.331, 5.324, 7.919], [4.445, 2.664, 12.771], [0.92, 5.042, 10.425], [8.733, 3.054, 9.607], [7.108, 10.266, 11.04], [3.7, 4.014, 6.24], [5.289, 8.157, 9.35], [8.654, 7.65, 19.835], [1.715, 7.202, 21.996], [5.213, 0.519, 23.524], [10.465, 0.832, 21.697], [5.212, 3.326, 23.461], [2.101, 4.334, 18.476], [8.716, 1.952, 21.991], [5.234, 0.565, 18.159], [8.467, 0.993, 16.2], [1.713, 0.519, 23.519], [3.388, 3.034, 19.27], [10.426, 2.498, 17.45], [5.216, 8.579, 23.47], [5.216, 7.203, 22.0], [4.923, 4.34, 18.946], [3.543, 6.871, 18.045], [3.466, 9.867, 23.095], [5.338, 7.336, 19.806], [10.467, 9.869, 23.093], [7.204, 5.27, 19.2], [3.464, 0.833, 21.703], [8.715, 5.766, 23.521], [5.21, 5.765, 23.523], [6.969, 8.611, 21.518], [1.643, 0.582, 15.049], [10.465, 6.085, 21.701], [0.053, 8.744, 19.356], [7.044, 7.325, 17.642], [1.713, 5.765, 23.517], [3.464, 6.086, 21.701], [1.711, 3.326, 23.456], [6.964, 6.087, 21.708], [3.076, 9.805, 14.961], [3.458, 3.355, 21.506], [10.462, 4.615, 23.086], [1.793, 9.725, 19.19], [10.464, 8.606, 21.515], [0.651, 5.144, 16.244], [0.094, 3.312, 19.359], [3.461, 4.616, 23.087], [5.214, 1.951, 21.994], [8.73, 2.535, 19.767], [8.848, 7.566, 14.541], [6.966, 9.869, 23.099], [3.736, 1.917, 17.645], [1.714, 1.951, 21.988], [6.868, 8.642, 19.367], [1.718, 8.577, 23.465], [8.713, 3.327, 23.46], [10.46, 3.357, 21.503], [1.49, 6.239, 17.811], [5.394, 6.053, 18.137], [8.659, 5.995, 18.02], [9.497, 10.228, 18.606], [6.963, 3.36, 21.508], [6.965, 0.836, 21.71], [8.716, 8.578, 23.473], [1.919, 7.52, 16.231], [4.051, 9.412, 17.452], [6.963, 4.616, 23.092], [6.859, 3.317, 19.367], [3.404, 8.616, 19.312], [6.867, 9.94, 17.846], [8.72, 0.52, 23.52], [7.545, 2.673, 15.955], [1.658, 2.149, 19.911], [5.255, 2.0, 19.87], [8.159, 4.388, 16.914], [0.285, 10.352, 16.187], [3.473, 8.609, 21.514], [10.166, 7.486, 17.706], [8.716, 7.205, 22.001], [9.444, 3.321, 14.792], [5.632, 1.523, 13.393], [8.38, 9.099, 16.266], [1.765, 2.554, 15.375], [3.404, 8.456, 16.065], [10.228, 5.198, 18.972], [6.56, 2.248, 17.677], [5.097, 9.859, 19.738], [0.355, 3.465, 15.974], [6.609, 6.22, 14.177], [5.078, 10.405, 12.812], [3.943, 3.296, 15.804], [1.646, 7.252, 19.759], [0.492, 6.761, 14.603], [3.036, 8.825, 12.687], [1.265, 0.287, 13.154], [9.833, 0.826, 17.306], [5.156, 5.283, 16.213]]}, "structure_after_r2SCAN": {"cell_angstrom": [10.5, 10.5, 29.0], "elements": "O O O O O Si O Si O O O O Si O Si O Si O Si O O O O Si O Si Si Si O Si O O O Si O Si Si O Si Si O O Si O O Si O Si O O O O O O O Si Si O O O O Si O O O O O O Si O O Si O Hf O O O O Hf Hf O O Hf O O Hf O O Hf O Hf O O O O O Hf O Hf O O O O O O O Hf O O O Hf Hf Hf O O Hf O Hf Hf O O O Hf Hf Hf O O O O O O Hf Hf Hf O O Hf O O O O O O Hf O Al Ca O Al O O O Al O O Ca O Ca Ca O Al O", "tags": "000101110101011001100000000101101110000000101101110011000101111110111101122221211211221121212222121122221221211221121212221111222112111211111212111111111111111111", "positions_angstrom": [[1.98, 3.914, 8.236], [7.871, 2.614, 8.354], [5.545, 5.747, 6.858], [4.385, 6.714, 9.283], [4.013, 0.08, 6.278], [0.335, 1.005, 11.939], [3.735, 4.783, 10.941], [9.4, 3.585, 13.071], [9.98, 6.447, 5.476], [5.526, 2.078, 14.809], [4.756, 4.007, 8.626], [3.03, 9.562, 10.711], [0.583, 4.335, 8.966], [5.402, 8.291, 10.944], [4.97, 5.845, 14.552], [0.914, 9.46, 9.216], [7.845, 2.907, 6.739], [10.249, 2.492, 12.258], [2.093, 10.428, 9.808], [8.814, 4.104, 6.218], [8.344, 1.584, 5.904], [6.611, 7.559, 8.535], [1.002, 4.284, 5.823], [5.262, 9.753, 6.894], [1.362, 9.98, 6.702], [8.335, 0.04, 6.426], [10.143, 5.045, 6.317], [8.036, 0.786, 11.692], [5.351, 8.254, 6.271], [3.668, 3.925, 12.306], [9.483, 0.097, 11.876], [2.798, 0.661, 8.53], [7.909, 4.012, 12.558], [7.563, 7.097, 13.388], [4.221, 7.256, 14.659], [9.176, 7.733, 6.115], [5.084, 4.227, 7.056], [10.095, 8.07, 7.412], [2.203, 3.553, 6.648], [0.196, 9.522, 7.767], [6.27, 3.27, 6.488], [4.989, 9.603, 8.481], [6.071, 9.347, 11.973], [9.394, 0.018, 7.681], [8.176, 2.013, 10.692], [4.78, 5.19, 9.789], [2.123, 1.965, 6.343], [1.173, 5.202, 11.988], [6.848, 8.536, 13.155], [6.161, 5.158, 10.668], [6.756, 10.362, 6.765], [8.835, 9.25, 5.497], [4.204, 4.734, 13.646], [8.026, 6.526, 11.935], [10.26, 2.956, 9.139], [2.582, 0.539, 6.93], [6.294, 7.138, 6.988], [1.662, 6.62, 12.557], [7.734, 7.048, 6.307], [2.066, 3.92, 12.518], [8.565, 4.549, 10.126], [7.624, 5.082, 11.318], [7.283, 1.328, 13.032], [10.293, 4.944, 12.927], [1.266, 1.082, 10.652], [10.331, 5.324, 7.919], [4.421, 2.522, 12.306], [0.853, 5.055, 10.405], [8.731, 3.017, 9.604], [7.082, 10.17, 11.033], [3.7, 4.014, 6.24], [5.267, 8.147, 9.318], [8.408, 7.278, 19.595], [1.442, 6.801, 21.741], [4.939, 0.118, 23.268], [10.191, 0.431, 21.442], [4.938, 2.925, 23.206], [1.851, 3.932, 18.209], [8.442, 1.551, 21.736], [5.002, 0.191, 17.924], [8.235, 0.657, 15.935], [1.439, 0.118, 23.264], [3.112, 2.616, 19.01], [10.159, 2.188, 17.209], [4.943, 8.178, 23.214], [4.943, 6.802, 21.745], [4.666, 3.899, 18.615], [3.304, 6.413, 17.953], [3.192, 9.467, 22.84], [5.111, 6.962, 19.594], [10.193, 9.469, 22.838], [6.978, 4.857, 18.92], [3.191, 0.432, 21.448], [8.442, 5.366, 23.266], [4.937, 5.364, 23.268], [6.696, 8.21, 21.263], [1.581, 0.398, 15.011], [10.191, 5.684, 21.446], [-0.201, 8.387, 19.104], [6.806, 6.986, 17.439], [1.44, 5.365, 23.262], [3.191, 5.685, 21.446], [1.438, 2.925, 23.201], [6.691, 5.686, 21.453], [2.899, 9.507, 14.764], [3.185, 2.955, 21.251], [10.189, 4.214, 22.83], [1.56, 9.336, 18.94], [10.191, 8.205, 21.26], [0.375, 4.898, 16.055], [-0.187, 2.944, 19.124], [3.187, 4.215, 22.832], [4.94, 1.55, 21.739], [8.467, 2.128, 19.511], [8.698, 7.316, 14.49], [6.693, 9.468, 22.844], [3.449, 1.483, 17.388], [1.44, 1.55, 21.732], [6.628, 8.277, 19.132], [1.445, 8.176, 23.21], [8.44, 2.926, 23.205], [10.186, 2.956, 21.248], [1.268, 5.878, 17.635], [5.18, 5.679, 17.96], [8.428, 5.641, 17.726], [9.267, 9.872, 18.316], [6.689, 2.959, 21.253], [6.692, 0.436, 21.454], [8.443, 8.177, 23.218], [1.786, 7.204, 16.132], [3.882, 8.995, 17.233], [6.69, 4.216, 22.837], [6.598, 2.915, 19.091], [3.163, 8.226, 19.075], [6.649, 9.614, 17.65], [8.446, 0.119, 23.265], [7.349, 2.355, 15.632], [1.376, 1.763, 19.657], [4.993, 1.601, 19.607], [7.898, 4.077, 16.595], [0.141, 10.101, 15.978], [3.2, 8.208, 21.258], [9.939, 7.146, 17.472], [8.443, 6.804, 21.746], [9.301, 3.035, 14.608], [5.493, 1.442, 13.154], [8.152, 8.82, 16.097], [1.638, 2.391, 15.265], [3.218, 8.149, 15.817], [9.96, 4.823, 18.734], [6.329, 1.891, 17.381], [4.844, 9.481, 19.511], [0.168, 3.209, 15.793], [6.454, 6.056, 13.973], [5.016, 10.282, 12.752], [3.758, 3.14, 15.724], [1.357, 6.883, 19.546], [0.335, 6.632, 14.515], [3.046, 8.56, 12.566], [1.169, 0.321, 13.134], [9.593, 0.515, 17.044], [4.982, 5.101, 16.008]]}, "run_times": ["melt and quench of 2 cells with the learned potential PET-MAD, 64 runs (162 atoms): 1,917 to 4,628 s each on 4 vCPUs (AMD EPYC, Intel Xeon).", "r²SCAN relaxation, 128 runs (162 atoms): 103 to 1,247 s each on 16 vCPUs (AMD EPYC, Intel Xeon).", "HSE06 single point, 4 runs (162 atoms): 404 to 486 s each on 16 vCPUs (AMD EPYC)."]}